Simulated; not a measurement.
{"formula": "SrNiPuO6", "space_group": "C2/c", "property": "effective masses", "method": {"name": "r²SCAN+U without spin–orbit coupling or phonons, as the bare bands' conductivity masses, averaged over each edge's carriers at 300 K", "program": "The DFT code and BoltzTraP2 26.3.1"}, "notes": ["A carrier's mass is the harmonic mean over directions.", "The distance to the next band is the least at one k-point, among the states within 0.1 eV of the edge.", "The moments are held in their order, which a real crystal may have lost at 300 K. Another order, even of nearly the same energy, can halve or double a heavy mass.", "Values are capped at 50 mₑ. A heavier mass is only rough, and the interpolation's noise can make it far too light.", "The magnetic cell is 4 times as large as the crystal's primitive cell. That folds the bands, so the next band can be the same one, brought from another wavevector.", "These masses can depend strongly on the U, and with the same U two codes differed by a quarter in one of our tests. Real carriers in such a crystal may hop as small polarons, which are left out.", "In reality an actinide's 5f bands are much changed by spin–orbit coupling and by correlation, which are left out, so the figures for any edge that is made of them are only a rough guide.", "The remaining notes are on the crystal's structure and ground state.", "A partly filled 5f shell has several states in r²SCAN, and a calculation can end in one that is up to 0.1 eV per atom above the lowest, with another gap and another ranking of the magnetic orders. An order of the 5f electrons can distort a crystal far more here than it really does: in our tests it strained a cubic one by 3.5%.", "r²SCAN puts the filled 5f levels of plutonium too high and the empty ones too low, so the real gap may be much wider than r²SCAN's, as it was by 1.5 to 2 eV in our tests of three dioxides.", "With spin–orbit coupling a gap in r²SCAN+U is usually too narrow, so it needn't be nearer the real one than the gap without.", "r²SCAN+U can choose the wrong magnetic order, or give one to a crystal that really has none."], "caution": "Some of these results are doubtful; see the notes after them.", "structure": {"cell": {"a": 5.314, "b": 8.786, "c": 10.967, "beta": 92.01}, "sites": [["Sr", "4a", 0, 0, 0], ["Ni", "4e", 0, 0.3233, 0.25], ["Pu", "4e", 0, 0.6591, 0.25], ["O", "8f", 0.1279, 0.484, 0.351], ["O", "8f", 0.1698, 0.193, 0.855], ["O", "8f", 0.173, 0.1761, 0.3454]], "relaxed_in": "r²SCAN+U (U = 2.4 eV on Ni)", "starting_structure": "a calculated one from the Alexandria database"}, "values": {"electron_mass_mₑ": 23, "electron_masses_by_direction_mₑ": {"along b": 11, "at 2° from the normal to the ab plane": 34, "at 2° from a": "over 50"}, "electron_density_of_states_mass_mₑ": 13, "effective_density_of_conduction_states_at_300_K_per_cm3": 1.2e+21, "distance_to_the_next_conduction_band_of_its_spin_eV": 0.0, "hole_mass_mₑ": 25, "hole_masses_by_direction_mₑ": {"at 2° from a": 13, "along b": 44, "at 2° from the normal to the ab plane": 49}, "hole_density_of_states_mass_mₑ": 12, "effective_density_of_valence_states_at_300_K_per_cm3": 1.1e+21, "distance_to_the_next_valence_band_of_its_spin_eV": 0.0}, "ground_state": {"method": "r²SCAN+U", "program": "dft", "energy_above_hull_meV_per_atom": 97, "magnetic_order": "antiferromagnetic"}, "notes_on_the_results": {"notes": ["Electrons: 10.8 mₑ along b, 33.5 at 2° from the normal to the ab plane and 180 at 2° from a, with a harmonic mean of 23.4. Their density-of-states mass, with all bands and valleys, is 13.2 mₑ. At the edge's own wavevector, the next band of its spin lies 0.05 eV higher. Among the states within 0.1 eV of the edge, that vertical distance falls to zero.", "The gap of these bands, 1.07 eV, is well under HSE06's, 2.40, so their edges may be other states than the real ones, or have other shapes.", "The remaining notes are on the crystal's structure and ground state.", "The crystal's relaxation began in space group P-31c with 18 atoms in the primitive cell, and didn't keep that symmetry.", "The ground state's moments on plutonium are the spins alone, without the orbital moments that spin–orbit coupling brings. The real moments on plutonium, and their order, may be quite different, or they may vanish.", "Against the structure on which the magnetic orders were first compared, the lowest one's relaxation strains the crystal by up to 3.4% and shifts atoms by up to 0.14 Å.", "The ground state's band edges weren't searched for again with spin–orbit coupling, so its gap with that may be too wide."], "on_the_method": {"known_error": "We have no test on magnets or on bands as narrow as its electrons' and holes', whose masses depend strongly on the functional and the U, and whose real carriers often hop as small polarons."}}, "run_times": {"this_property": ["r²SCAN+U single point with band energies, 11 runs (72 atoms, 48 k-points, spin-polarised): from 5.2 min (bands at 73 k-points) to 23 min (bands at 108 k-points) on 16 vCPUs, summing to 2.3 h.", "BoltzTraP2, band interpolation and Boltzmann transport (72 atoms, 44 bands, 314 irreducible k-points): 4 s on 4 vCPUs (AMD EPYC).", "Together these used 37 vCPU-hours."]}}